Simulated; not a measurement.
{"formula": "Fe2Pd3Pt", "space_group": "Cmmm", "property": "orbital make-up of the electronic states", "method": {"name": "r²SCAN, with Löwdin's projections of the states", "program": "our DFT code", "known_error": "In our tests on 61 crystals, our DFT code and VASP agreed within 0.05 eV on a centre and 1 point on a share nine times in ten, but another choice of orbitals often changes a share by 10 to 60% of itself, and typically moves a centre by 0.1 eV, or by 0.3 for an early metal's d and 0.7 for a metal's p."}, "notes": ["Our DFT code projects the states on free atoms' orbitals, made orthogonal by Löwdin's method, and our own script averages over energy, so counts and shares are approximate.", "A shell's centre is the mean energy of the middle 80% of its filled states, over all its element's atoms, and its marks are the means around their 10% and 90% points. Its count includes its share of the bonds, so a formally empty shell has one too.", "Energies are from the Fermi level, and states are counted down to −12 eV. A shell may have gaps between its marks, so its centre is a mean and needn't be a level. Weight in a distant band can pull a mark far out, and the centre too.", "Densities of states are of both spins, and are converged to about 5%, except beside narrow peaks and in dips. Those at the Fermi level are averaged over about 0.1 eV, so beside a steep edge they take in its tail.", "The rest of the states lies in shells that aren't named, such as most elements' outer s, or in no orbital, as between the atoms. Most metals' empty p shells aren't projected on, so their neighbours' counts and shares take in part of that weight.", "These states are calculated without spin–orbit coupling, which would split Pt 5d.", "The remaining notes are on the crystal's structure and ground state.", "r²SCAN puts the magnetic metals Cr, Fe and Co too low in energy beside many of their compounds, so one that has been made can seem unstable, most of all where that element is among its competing phases.", "r²SCAN can give a metal moments that are too large, or that the real one lacks, and can choose the wrong order."], "values": {"filled_shells": {"Fe 3d": {"electrons_per_atom": 6.4, "centre_eV": -3.62, "lower_mark_eV": -5.5, "upper_mark_eV": -1.0}, "Pd 4d": {"electrons_per_atom": 9.3, "centre_eV": -3.28, "lower_mark_eV": -5.5, "upper_mark_eV": -1.3}, "Pt 5d": {"electrons_per_atom": 9.1, "centre_eV": -3.33, "lower_mark_eV": -5.6, "upper_mark_eV": -1.1}}, "states_at_the_fermi_level_per_eV_per_atom": 0.63, "mean_states_per_eV_per_atom_in_ranges_from_the_fermi_level": {"−1.5 to 0 eV": 0.93, "−0.3 to 0 eV": 0.65, "0 to 0.3 eV": 0.59, "0 to 1.5 eV": 0.9}, "shares_at_the_fermi_level_percent": {"Fe 3d": 42, "Pd 4d": 28, "Pt 5d": 12, "the rest": 18}, "states_at_the_fermi_level_per_eV_per_atom_of_its_element": {"Fe 3d": 0.79, "Pd 4d": 0.36, "Pt 5d": 0.46}}, "structure": {"cell": {"a": 3.859, "b": 11.498, "c": 3.851}, "sites": [["Fe", "4i", 0, 0.3339, 0], ["Pd", "2c", 0.5, 0, 0.5], ["Pd", "4j", 0, 0.1697, 0.5], ["Pt", "2a", 0, 0, 0]], "relaxed_in": "r²SCAN", "starting_structure": "a calculated one from the Alexandria database"}, "ground_state": {"method": "r²SCAN", "program": "our DFT code", "energy_above_hull_meV_per_atom": 37, "magnetic_order": "ferromagnetic"}, "notes_on_the_results": {"notes": ["Within 1.5 eV of the Fermi level the density of states, per eV and atom and averaged over about 0.1 eV, is highest (1.58) at the lower end of that range. Within 1.5 eV of the Fermi level it is lowest (0.53) at −0.45 eV."]}, "run_times": {"this_property": ["Our DFT code, r²SCAN single point with density of states (6 atoms, 900 k-points, 5,508-point k-mesh for the density of states, spin-polarised): 93 s on 16 vCPUs (Intel Xeon)."]}}